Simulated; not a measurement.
{"formula": "Pr2O2Te", "space_group": "I4/mmm", "property": "point defect", "of": {"defect": "N on Te's site"}, "method": {"name": "HSE06 supercell at one k-point, with the atoms held where r²SCAN left them after a search in PBEsol, and corrected for its size", "program": "VASP 6.6.1, with our DFT code for the band gap and the permittivities, and pydefect 0.10.1 for the correction"}, "notes": ["Charges from +1 to −1 were calculated, in a supercell of 60 atoms whose images lie 11.6 Å apart. There, at one mean-value k-point, away from Γ, VASP relaxed eleven defect structures with PBEsol, and then, with r²SCAN, the best at each charge that the defect held. A relaxation stops, often at its first step in the second functional, once it is predicted to gain under 4 meV more in the first or 8 meV in the second, and that gain is counted. One that runs out of steps may have up to 50 meV left. The size correction (after Kumagai and Oba) uses a static permittivity of 14 to 23 by axis.", "A real Pr ion may take a hole itself, and turn tetravalent, so a state or level that has holes on other atoms may not be real.", "The remaining notes are on the crystal's structure and ground state.", "Pr is calculated as trivalent, with its 4f electrons held in the core, so their moment and levels are left out. Its PAW file is pslibrary's, regenerated with an added f projector that was set by agreement with VASP.", "Pr's filled 4f level can really lie above the anions' bands, and narrow the gap greatly.", "The gap in r²SCAN is usually too narrow, unless a real 4f level lies inside it.", "With spin–orbit coupling a gap in r²SCAN is usually too narrow, so it needn't be nearer the real one than the gap without.", "The ground state's values with spin–orbit coupling are our DFT code's without it, plus the changes that VASP finds in r²SCAN, since our DFT code can't add it with our PAW files that hold 4f electrons in the core."], "caution": "Some of these results are doubtful; see the notes after them.", "structure": {"cell": {"a": 4.097, "c": 13.063}, "sites": [["Pr", "4e", 0, 0, 0.3406], ["O", "4d", 0, 0.5, 0.25], ["Te", "2a", 0, 0, 0]], "relaxed_in": "r²SCAN", "starting_structure": "a measured one from the Crystallography Open Database"}, "values": {"host_band_gap_eV": 2.36, "stable_charges": null, "transition_levels": [{"charges": "+1/-1", "above_valence_band_eV": null, "below_conduction_band_eV": null}]}, "ground_state": {"method": "r²SCAN", "program": "our DFT code", "energy_above_hull_meV_per_atom": 0, "magnetic_order_without_4f_moments": "none"}, "notes_on_the_results": {"notes": ["VASP then ran HSE06 on four of the defect's structures and on the perfect cell, with the atoms held. Those are the states that were stable in r²SCAN or might become so, and the hybrid hasn't tested any other charge. The valence-band top is the perfect cell's highest level, moved by r²SCAN's step from its k-point to the true top, and the gap of 2.4 eV is HSE06's by our DFT code. These values leave out spin–orbit coupling, which narrows the ground state's gap by 0.12 eV. The 4f electrons of Pr are held in the core, so any band edge, level or trapping that they would bring is left out.", "As the Fermi level rises through the gap, the defect's charge seems to go from +1 to −1. (+1/−1) isn't settled: at a charge of 0, the study in r²SCAN, with self-interaction taken out, traps its electron, and the hybrid binds it less than that study does, and by under 0.6 eV if at all, on a structure from that study. Whatever that state's energy, the charges +1 and −1 cross 1.81 eV above the valence-band top and 0.55 eV below the conduction-band bottom, so the donor level is at least that deep. The charge of −1 may not be stable at all, since the state at a charge of 0 may lie lower.", "Counting from the valence-band top, the study from r²SCAN's energies, in the same gap, has (+1/0) at 1.59 eV; (0/−1) unsettled at 1.97 eV. That study's energy at a charge of 0 isn't plain r²SCAN's, whose self-interaction tends to spread a carrier. The trapped electron's energy is taken from its orbital, as calculated in the same structure without that carrier.", "At a charge of −1, it has 4 Pr at 2.33 to 3.45 Å, 2 Te at 3.30 to 3.75 Å and 4 O at 3.46 to 3.72 Å, where Te had 8 Pr at 3.57 Å, 8 O at 3.86 Å and 4 Te at 4.10 Å (of which 4 Pr are now 4.09 to 4.75 Å away, 4 O are now 4.36 to 4.60 Å away and 2 Te are now 4.62 to 5.01 Å away), and lies 1.3 Å off the site. At a charge of +1, it has 1 Te at 2.14 Å, 4 Pr at 2.77 to 2.85 Å and 2 O at 3.28 Å, where Te had 8 Pr at 3.57 Å, 8 O at 3.86 Å and 4 Te at 4.10 Å (of which 4 Pr are now 5.12 to 5.17 Å away, 6 O are now 4.29 to 5.25 Å away and 3 Te are now 4.36 to 5.84 Å away), and lies 2.1 Å off the site.", "With self-interaction taken out, the study in r²SCAN traps an electron 0.77 eV from the conduction-band bottom, at a charge of 0. Methods can differ by half an eV or more on such a carrier, even on one structure.", "These further numbers aren't settled. A state at a charge of 0 isn't counted, since a carrier is bound less than in r²SCAN with its self-interaction taken out. If it is counted, then by HSE06's own states, at +1, 0 and −1, the metastable (+1/0) lies 0.43 eV below the conduction-band bottom.", "At a charge of +1 it has moved so far that it is really an interstitial beside a vacancy. Only the nearest neighbours are listed, so longer bonds may be left out.", "The remaining notes are on the crystal's structure and ground state.", "The ground state's band edges weren't searched for again with spin–orbit coupling, so its gap with that may be too wide."], "on_the_method": {"known_error": "Only two deep acceptors' levels were checked, which were 0.06 and 0.13 eV deeper than measured."}}, "run_times": {"this_property": ["Our DFT code, r²SCAN single point (5 atoms, 100 k-points): 9 s on 4 vCPUs (Intel Xeon).", "Our DFT code, HSE06 single point with band energies (5 atoms, 147 k-points, bands at 4 k-points): 44 s on 16 vCPUs (AMD EPYC).", "Our DFT code, r²SCAN single point with band energies (5 atoms, 147 k-points, bands at 4 k-points): 11 s on 4 vCPUs (Intel Xeon).", "Our DFT code, r²SCAN DFPT Γ-point phonons, permittivity and Born charges with their ground state (5 atoms, 147 k-points, 256-point k-mesh for the field's response in a reduced basis, 1,872-point k-mesh for the sum of the electric susceptibility): 3.2 min on 4 vCPUs (Intel Xeon).", "pydefect, finite-size charge corrections, 15 runs: 2 to 4 s each on 4 vCPUs, summing to 41 s.", "Its runs, timed or not, include those on the perfect crystal, and the semilocal search for the defect's structures."]}}